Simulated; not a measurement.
{"formula": "Y2FeGa", "space_group": "P4/mmm", "property": "Mössbauer parameters", "of": {"nucleus": "57Fe"}, "method": {"name": "r²SCAN", "program": "dft", "known_error": ""}, "notes": ["The parameters are for atoms at rest. Velocities are for the γ ray of 14.41 keV. The splitting has the sign of eQVzz, for the excited level's tabulated quadrupole moment Q of +160 mb (Stone, IAEA, INDC(NDS)-0833, 2021).", "The isomer shift is against α-iron, at room temperature, from the density at the nucleus by a straight line that is fitted to the measured shifts of 37 sites. A negative field opposes the moment. The field's orbital and dipolar parts are left out. It isn't given as a value for a metal that is under two thirds Fe or has a platinum metal, since in our tests it was 8 to 20 T too small in FeNi, FePt and FeRh, so a small one can even have the wrong sign.", "The gradients are those of the magnetic state, whose order, uneven filling of the orbitals or slight distortion can give a site a gradient or an asymmetry that the structure's symmetry forbids.", "The remaining notes are on the crystal's structure and ground state.", "r²SCAN puts the magnetic metals Cr, Fe and Co too low in energy beside many of their compounds, so one that has been made can seem unstable, most of all where that element is among its competing phases.", "r²SCAN can give a metal moments that are too large, or that the real one lacks, and can choose the wrong order."], "caution": "The crystal's structure or ground state is in some doubt; see the notes after the results.", "values": {"sites": {"Fe": {"isomer_shift_mm_per_s": 0.0, "quadrupole_splitting_mm_per_s": -1.24, "Vzz_1e21_V_per_m2": -7.47, "asymmetry": 0, "Vzz_axis": "along c", "contact_hyperfine_field_T": null, "spin_moment_in_atomic_sphere_μB": 2.73}}}, "structure": {"cell": {"a": 3.493, "c": 7.239}, "sites": [["Y", "2g", 0, 0, 0.2431], ["Fe", "1c", 0.5, 0.5, 0], ["Ga", "1d", 0.5, 0.5, 0.5]], "relaxed_in": "r²SCAN", "starting_structure": "a calculated one from the Alexandria database"}, "ground_state": {"method": "r²SCAN", "program": "dft", "energy_above_hull_meV_per_atom": 190, "magnetic_order": "antiferromagnetic", "kind_of_order_is_decided_in_this_method": false}, "notes_on_the_results": {"notes": ["At Fe the calculation gives a contact hyperfine field of +15.4 T.", "By Löwdin's projections, Fe's d orbitals hold 6.70 electrons, and dxy + dx²−y² − (dxz + dyz)/2 − dz² is −0.47, with z along the axis of Vzz. These counts move charge from anions to cations, so they compare only between sites with like neighbours, and to about 0.03 electron. A positive imbalance makes Vzz more positive, but uneven p orbitals, which aren't counted, often outweigh it.", "The remaining notes are on the crystal's structure and ground state.", "The magnetic order is undecided, since the lowest states are too close to rank with confidence."]}, "run_times": {"this_property": ["r²SCAN single point with electric field gradients, 2 runs (8 atoms, spin-polarised): 35 s (972 k-points) and 71 s (2,312 k-points) on 16 vCPUs (Intel Xeon).", "r²SCAN single point (8 atoms, 1,176 k-points, spin-polarised): 27 s on 16 vCPUs (Intel Xeon).", "Together these used 35 vCPU-minutes."]}}